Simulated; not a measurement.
{"formula": "CrSnO4", "space_group": "P2_1/c", "property": "phonon spectrum", "method": {"name": "harmonic phonons by finite displacements in r²SCAN+U", "program": "The DFT code for the forces and phonopy 4.13 for the interpolation, with our own scripts for the force constants and sums", "known_error": "In our tests of r²SCAN on magnetic insulators, mostly with a U, the highest optical frequency at Γ, without any longitudinal shift, was typically 1% from the measured one and at worst 35% (17 crystals), and the entropy, which lacks the spins' part, up to 22% too low (4)."}, "notes": ["The force constants are from frozen waves at 8 distinct wavevectors, on a superlattice that is at least 9 Å across.", "On a superlattice under 10 Å across the displacements may be off by 5% or more, since it has few of the long waves on which they rest.", "The sums over the modes are given whether or not the crystal survives to each temperature, and leave out anharmonicity, thermal expansion and the spins' part.", "An instability between the calculated wavevectors could be missed, as could a weak one to a uniform strain.", "The Debye temperature is that of a Debye spectrum with the same mean frequency, and can lie far from the usual one, which rests on the sound waves.", "The dispersion's lines are in the reciprocal axes of the conventional cell, and run from Γ up to the wave that doubles the primitive cell. A point with * is interpolated, which is least sure for the lowest branches, and can make a real mode imaginary. On a superlattice under 10 Å across, a low mode with * can be off by half or more, as one was in our test of HfVGe. Without the LO–TO splitting, its longitudinal modes may be too low at ζ = 0, and any interpolated point is less sure.", "Wavevectors q are in the reciprocal axes of the conventional cell.", "The values leave out spin–orbit coupling.", "The remaining notes are on the crystal's structure and ground state.", "r²SCAN+U can choose the wrong magnetic order, or give one to a crystal that really has none."], "caution": "Some of these results are doubtful; see the notes after them.", "values": {"has_imaginary_modes": false, "highest_frequency_cm-1": 774, "optical_frequencies_at_gamma_cm-1": [134, 145, 147, 176, 176, 201, 248, 249, 288, 299, 317, 319, 361, 362, 371, 400, 422, 437, 451, 466, 476, 487, 513, 518, 522, 584, 591, 612, 614, 657, 706, 715, 760], "frequencies_at_zone_boundary_cm-1": {"q = (1/2, 1/2, 1/2)": [78, 78, 128, 128, 166, 166, 187, 187, 261, 261, 271, 271, 303, 303, 323, 323, 378, 378, 430, 430, 430, 430, 474, 474, 490, 490, 530, 530, 591, 591, 620, 620, 712, 712, 733, 733], "q = (1/2, 0, 0)": [103, 113, 138, 164, 171, 176, 204, 238, 250, 254, 278, 281, 285, 303, 303, 314, 339, 370, 376, 386, 470, 478, 485, 487, 504, 520, 521, 523, 535, 615, 624, 640, 722, 722, 731, 751], "q = (0, 0, 1/2)": [107, 107, 136, 136, 201, 201, 216, 216, 243, 243, 274, 274, 291, 291, 335, 335, 349, 349, 397, 397, 459, 459, 480, 480, 504, 504, 525, 525, 606, 606, 628, 628, 681, 681, 745, 745], "q = (0, 1/2, 1/2)": [110, 110, 174, 174, 175, 175, 226, 226, 239, 239, 276, 276, 276, 276, 321, 321, 337, 337, 402, 402, 458, 458, 481, 481, 508, 508, 536, 536, 544, 544, 612, 612, 723, 723, 740, 740], "q = (1/2, 1/2, 0)": [112, 112, 146, 146, 184, 184, 223, 223, 249, 249, 286, 286, 303, 303, 324, 324, 345, 345, 373, 373, 460, 460, 482, 482, 515, 515, 520, 520, 568, 568, 637, 637, 701, 701, 750, 750], "q = (0, 1/2, 0)": [120, 120, 140, 140, 184, 184, 206, 206, 244, 244, 271, 271, 298, 298, 316, 316, 360, 360, 409, 409, 464, 464, 481, 481, 502, 502, 509, 509, 572, 572, 614, 614, 708, 708, 760, 760], "q = (1/2, 0, 1/2)": [123, 123, 152, 152, 179, 179, 215, 215, 259, 259, 288, 288, 319, 319, 333, 333, 355, 355, 409, 409, 444, 444, 475, 475, 498, 498, 535, 535, 597, 597, 604, 604, 695, 695, 754, 754]}, "dispersion_cm-1": {"(ζ, 0, 0)": {"ζ = 0": [0, 0, 0, 134, 145, 147, 176, 177, 201, 248, 249, 288, 299, 317, 319, 361, 362, 371, 400, 422, 437, 451, 466, 476, 487, 513, 518, 522, 584, 591, 612, 614, 657, 706, 715, 760], "ζ = 1/4*": [63, 74, 128, 150, 157, 172, 181, 188, 217, 254, 257, 296, 300, 316, 318, 337, 353, 356, 386, 411, 452, 461, 474, 480, 497, 512, 520, 539, 570, 585, 615, 621, 691, 721, 722, 756], "ζ = 1/2": [103, 113, 138, 164, 171, 176, 204, 238, 250, 254, 278, 281, 285, 303, 303, 314, 339, 370, 376, 386, 470, 478, 485, 487, 504, 520, 521, 523, 535, 615, 624, 640, 722, 722, 731, 751]}, "(0, ζ, 0)": {"ζ = 0": [0, 0, 0, 134, 145, 147, 176, 177, 201, 248, 249, 288, 299, 317, 319, 361, 362, 371, 400, 422, 437, 451, 466, 476, 487, 513, 518, 522, 584, 591, 612, 614, 657, 706, 715, 760], "ζ = 1/4*": [75, 100, 121, 145, 146, 157, 181, 201, 220, 253, 259, 280, 294, 310, 331, 346, 357, 362, 390, 423, 446, 454, 467, 483, 483, 510, 527, 536, 561, 577, 606, 632, 673, 706, 729, 773], "ζ = 1/2": [120, 120, 140, 140, 184, 184, 206, 206, 244, 244, 271, 271, 298, 298, 316, 316, 360, 360, 409, 409, 464, 464, 481, 481, 502, 502, 509, 509, 572, 572, 614, 614, 708, 708, 760, 760]}, "(0, 0, ζ)": {"ζ = 0": [0, 0, 0, 134, 145, 147, 176, 177, 201, 248, 249, 288, 299, 317, 319, 361, 362, 371, 400, 422, 437, 451, 466, 476, 487, 513, 518, 522, 584, 591, 612, 614, 657, 706, 715, 760], "ζ = 1/4*": [59, 76, 129, 135, 150, 172, 195, 199, 219, 245, 262, 280, 295, 313, 345, 350, 350, 369, 375, 419, 440, 457, 471, 489, 499, 513, 519, 521, 575, 591, 616, 642, 658, 707, 723, 756], "ζ = 1/2": [107, 107, 136, 136, 201, 201, 216, 216, 243, 243, 274, 274, 291, 291, 335, 335, 349, 349, 397, 397, 459, 459, 480, 480, 504, 504, 525, 525, 606, 606, 628, 628, 681, 681, 745, 745]}}, "density_of_states": {"bin_width_cm-1": 40, "percent_of_modes": [0, 1, 4, 6, 7, 6, 7, 8, 9, 5, 3, 8, 9, 6, 4, 5, 2, 5, 5, 1]}, "mean_frequency_cm-1": 397, "mean_frequency_by_element_cm-1": {"Cr": 314, "Sn": 205, "O": 465}, "debye_temperature_of_the_mean_frequency_K": 761, "widest_gap_cm-1": 0, "zero_point_energy_meV_per_atom": 73.8, "vibrational_free_energy_meV_per_atom": {"50 K": 74, "100 K": 73, "200 K": 66, "298 K": 53, "600 K": -22, "1000 K": -176}, "vibrational_entropy_J_per_K_mol_atoms": {"50 K": 0.6, "100 K": 3.0, "200 K": 9.7, "298 K": 16.1, "600 K": 30.7, "1000 K": 42.7}, "isochoric_heat_capacity_J_per_K_mol_atoms": {"50 K": 1.6, "100 K": 5.9, "200 K": 13.7, "298 K": 18.2, "600 K": 22.8, "1000 K": 24.1}, "isochoric_specific_heat_at_298_K_J_per_g_K": 0.465, "mean_on_site_force_constant_N_per_m": {"Cr": 356, "Sn": 398, "O": 231}, "rms_displacement_along_one_axis_at_298_K_Å": {"Cr": 0.057, "Sn": 0.057, "O": 0.071}, "rms_displacement_along_one_axis_at_0_K_Å": {"Cr": 0.036, "Sn": 0.03, "O": 0.052}, "rms_displacement_by_axis_at_298_K_Å": {"Cr": {"a": 0.057, "b": 0.058, "c": 0.059}, "Sn": {"a": 0.062, "b": 0.057, "c": 0.054}, "O": {"a": 0.073, "b": 0.073, "c": 0.071}}}, "structure": {"cell": {"a": 5.484, "b": 4.6, "c": 5.497, "beta": 111.43}, "sites": [["Cr", "2a", 0, 0, 0], ["Sn", "2d", 0.5, 0, 0.5], ["O", "4e", 0.1345, 0.2089, 0.3377], ["O", "4e", 0.339, 0.6743, 0.6371]], "relaxed_in": "r²SCAN+U (U = 1 eV on Cr)", "starting_structure": "a calculated one from the Alexandria database"}, "ground_state": {"method": "r²SCAN+U", "program": "dft", "energy_above_hull_meV_per_atom": 69, "magnetic_order": "ferromagnetic"}, "notes_on_the_results": {"notes": ["No Born charges could be had, so the LO–TO splitting is left out near Γ, and the top of each band of modes may be too low. So may the highest frequency, and any gap between the bands may be too wide or not be real.", "The zone's boundary is listed only where a wave doubles the cell. The softest mode there has 73% of its kinetic energy on Sn and 17% on Cr. Sn moves furthest.", "The spectrum has no gap wider than 6 cm⁻¹.", "The forces are those of its calculated ferromagnetic order at 0 K.", "The remaining notes are on the crystal's structure and ground state.", "In our tests on oxides of tetravalent or pentavalent Cr, so narrow a gap in r²SCAN with a U was typically a quarter of HSE06's. So it may be several times too narrow, though the only one that we could set against measurement was too wide."]}, "run_times": {"this_property": ["r²SCAN+U single point, 91 runs (spin-polarised): from 36 s (12 atoms, 480 k-points) to 3.5 min (24 atoms, 240 k-points) on 16 vCPUs, summing to 2.7 h.", "PBEsol+U single point, 10 runs (12 atoms, spin-polarised): from 7 s (36 k-points, light settings) to 43 s (288 k-points) on 4 vCPUs (Intel Xeon), summing to 2.7 min.", "PBEsol+U search for the lowest filling of the orbitals, 2 runs (12 atoms, 24 k-points, spin-polarised, light settings): 7 to 46 s each on 4 vCPUs (Intel Xeon).", "PBEsol+U relaxation (12 atoms, 150 k-points, spin-polarised, 6 steps): 22 s on 16 vCPUs (Intel Xeon).", "PBEsol+U single point with band energies, 3 runs (12 atoms, 280 k-points, spin-polarised): from 9 s (bands at 22 k-points) to 21 s (bands at 30 k-points) on 16 vCPUs (Intel Xeon), summing to 49 s.", "phonopy, phonon spectrum and thermal properties from given force constants (12 atoms): 2 s on 4 vCPUs (AMD EPYC).", "phonopy, phonon density of states from given force constants (12 atoms): 2 s on 4 vCPUs (AMD EPYC).", "phonopy, phonon dispersion from given force constants (12 atoms): 2 s on 4 vCPUs (AMD EPYC).", "Together these used 44 vCPU-hours."]}}